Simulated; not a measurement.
{"formula": "KCuRhF6", "space_group": "Imma", "property": "band gap", "method": {"name": "HSE06, without phonons or spin–orbit coupling", "program": "dft", "known_error": "In our tests on 44 magnetic insulators of 3d metals, HSE06 missed the measured gap, mostly an edge of absorption, by 0.7 eV on average, and was usually too wide."}, "notes": ["Excitations within a partly filled d shell can absorb light far below this gap.", "Coordinates of k are in the reciprocal axes of the conventional cell.", "The remaining notes are on the crystal's structure and ground state.", "r²SCAN can choose the wrong magnetic order, or give one to a crystal that really has none."], "structure": {"cell": {"a": 6.981, "b": 7.262, "c": 10.784}, "sites": [["K", "4e", 0, 0.25, 0.5667], ["Cu", "4c", 0.25, 0.25, 0.25], ["Rh", "4a", 0, 0, 0], ["F", "4e", 0, 0.25, 0.3069], ["F", "4e", 0, 0.25, 0.9251], ["F", "16j", 0.2136, 0.0485, 0.116]], "relaxed_in": "r²SCAN", "starting_structure": "a calculated one from the Alexandria database"}, "values": {"band_gap_eV": 3.46, "gap_type": "indirect, but nearly direct", "valence_top_at": "Γ", "conduction_bottom_at": "zone-boundary point k = (0.5, 0, 0.5)", "least_direct_gap_eV": 3.49, "least_direct_gap_at": "Γ", "sizes_of_the_largest_moments_within_atomic_spheres_μB": {"Cu": 0.82}}, "ground_state": {"method": "r²SCAN", "program": "dft", "energy_above_hull_meV_per_atom": 21, "band_gap_eV": 0.9, "magnetic_order": "antiferromagnetic"}, "run_times": {"this_property": ["HSE06 single point with band energies (18 atoms, 3×3×3 k-mesh, bands at 5 k-points, spin-polarised): 1.8 min on 16 vCPUs (Intel Xeon)."]}}